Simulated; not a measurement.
{"formula": "RbAgTc2O8", "space_group": "C2/m", "property": "relaxed structure and formation energy", "method": {"name": "r²SCAN", "program": "dft", "known_error": "On oxides and halides in our tests, it missed measured formation enthalpies by 0.07 eV per atom and volumes by 1% on average. Its competing phases and elements may have used any of our builds. Put on one zero, their energies agreed within 0.13 meV per atom in nine of ten, but about one magnetic run in fifty ended in another state."}, "notes": ["The hull is built from a list of measured and predicted phases of these elements, in the same method. Most of those were relaxed by a learned potential and then loosely by DFT, which in a few left the potential's cell as it was.", "In our tests the cohesive energies of 22 transition metals missed by 0.4 eV per atom on average, and a compound carries its elements' errors in proportion.", "The density takes Tc's mass number as 98.", "A label such as O1 counts that element's sites, in the structure's order.", "The formation energy is relative to bcc Rb, fcc Ag, hcp Tc and O₂ molecules.", "Our list of phases has no other structure of this formula, so none was compared.", "Technetium has no stable isotope, so this crystal is radioactive.", "r²SCAN puts Cu's and Ag's filled d levels too high, so such a compound's gap is typically 0.8 to 1.5 eV too narrow, and can close."], "caution": "Some of these results are doubtful; see the notes after them.", "structure": {"cell": {"a": 10.53, "b": 5.789, "c": 7.222, "beta": 113.66}, "sites": [["Rb", "2a", 0, 0, 0], ["Ag", "2d", 0, 0.5, 0.5], ["Tc", "4i", 0.2149, 0, 0.6773], ["O", "4i", 0.1611, 0, 0.4201], ["O", "4i", 0.3924, 0, 0.7854], ["O", "8j", 0.1492, 0.2411, 0.7484]], "relaxed_in": "r²SCAN", "before_relaxation": {"source": "a calculated one from the Alexandria database", "space_group": "C2/m", "cell": {"a": 11.6, "b": 5.983, "c": 7.339, "beta": 114.98}, "sites": [["Rb", "2a", 0, 0, 0], ["Ag", "2d", 0, 0.5, 0.5], ["Tc", "4i", 0.2027, 0, 0.6728], ["O", "4i", 0.1735, 0, 0.4202], ["O", "4i", 0.3656, 0, 0.8188], ["O", "8j", 0.1319, 0.2365, 0.725]]}}, "values": {"formation_energy_eV_per_atom": -1.507, "energy_above_hull_meV_per_atom": 30, "cohesive_energy_eV_per_atom": 4.75, "band_gap_eV": 2.17, "gap_is_direct": false, "least_direct_gap_eV": 2.21, "density_g_per_cm3": 4.26, "volume_Å3_per_atom": 16.8, "magnetic_order": "none", "dimensions_of_bonding": 3, "is_polar": false, "nearest_neighbours_Å": {"Tc–O": 1.71, "Ag–O": 2.38, "Rb–O": 2.82}, "neighbours": {"Rb": "10 O (2 at 2.82, 4 at 3.16 and 4 at 3.26 Å, the nearest two 180° apart) [4 more O at 3.72 Å]", "Ag": "6 O (4 at 2.38 and 2 at 2.72 Å) [AgO₆ octahedron, uneven bonds, angles 77 to 103°]", "Tc": "4 O (2 at 1.71 and 2 at 1.72 Å) [TcO₄ tetrahedron]", "O1": "1 Tc at 1.71 Å and 1 Rb at 2.82 Å", "O2": "1 Tc at 1.71 Å, 1 Ag at 2.72 Å (Tc–O–Ag 111°) and 2 Rb at 3.26 Å", "O3": "1 Tc at 1.72 Å, 1 Ag at 2.38 Å (Tc–O–Ag 120°) and 1 Rb at 3.16 Å"}, "shortest_distances_of_other_pairs_Å": {"Ag–Tc": 3.58, "Rb–Tc": 3.85}, "lowest_mixture_of_other_formulas": [{"formula": "AgTcO4", "space_group": "I4_1/a", "share_of_atoms": 0.5, "formation_energy_eV_per_atom": -1.227, "structure_is_from": "the Materials Project"}, {"formula": "RbTcO4", "space_group": "I4_1/a", "share_of_atoms": 0.5, "formation_energy_eV_per_atom": -1.848, "structure_is_from": "the Materials Project"}], "energy_above_that_mixture_meV_per_atom": 30}, "notes_on_the_results": {"notes": ["DFT reaches this structure both by itself and after a learned potential has taken the relaxation's first steps. No distortion of lower symmetry was looked for, except any that an order of spins or orbitals brings, so the crystal may be unstable against one.", "The crystal's relaxation moved far from the starting structure.", "Through its 6 O, Ag shares corners with 6 Tc. Through its 4 O, Tc shares corners with 3 Ag. That count leaves out Rb.", "No moments survive from a start with parallel spins.", "The band gap is indirect, from the zone-boundary point k = (0.5, 0.5, 0) to the zone-boundary point k = (0.5, 0.5, −0.5). The least direct gap lies at the zone-boundary point k = (0.5, 0.5, −0.5). Here k is in the reciprocal axes of the conventional cell."]}, "run_times": {"relaxation_and_ground_state": ["The learned potential PET-MAD, first guess at the structure, which DFT may not use (12 atoms): 13 s on 4 vCPUs (AMD EPYC).", "r²SCAN single point, 3 runs (12 atoms): from 20 s (48 k-points, spin-polarised) to 21 s (45 k-points, spin-polarised) on 4 vCPUs (Intel Xeon), summing to 61 s.", "r²SCAN relaxation, 3 runs (12 atoms): from 12 s (30 k-points, 2 steps) to 24 s (48 k-points, 8 steps) on 4 vCPUs (Intel Xeon), summing to 57 s.", "r²SCAN single point with band energies (12 atoms, 48 k-points, bands at 108 k-points): 8 s on 16 vCPUs (Intel Xeon).", "r²SCAN single point with band energies, 2 runs (12 atoms, 48 k-points): 14 s (bands at 30 k-points) and 24 s (bands at 45 k-points) on 4 vCPUs (Intel Xeon).", "Together these used 13 vCPU-minutes."]}}